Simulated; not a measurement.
{"formula": "AgGaO2", "space_group": "R-3m", "property": "the elastic constants, and the bulk, shear and Young's moduli", "method": {"name": "small strains, starting from the crystal as relaxed in optB86b-vdW", "program": "VASP 6.6.1", "run_in": "optB86b-vdW", "as_run": ["VASP strained the relaxed crystal, in optB86b-vdW."], "in_general": "The cell is strained slightly along each independent direction, its atoms are relaxed, and the elastic constants are read from the stresses, in the ground state's own method and magnetic order. The moduli are Hill's means for a dense polycrystal at 0 K. They say how a perfect crystal gives at first, and nothing of when it yields or breaks. Our DFT code, VASP or ABINIT gives the forces and stresses, and our own scripts fit the constants to them. Outside our DFT code they also relax the atoms, and they correct VASP's stress for its cutoff."}, "notes": ["VASP strained the relaxed crystal, in optB86b-vdW."], "caution": "Some of these results are doubtful; see the notes after them.", "structure": {"cell": {"a": 3.006, "c": 18.681}, "sites": [["Ag", "3a", 0, 0, 0], ["Ga", "3b", 0, 0, 0.5], ["O", "6c", 0, 0, 0.1124]], "relaxed_in": "optB86b-vdW", "starting_structure": "a calculated one from the Open Quantum Materials Database"}, "values": {"bulk_modulus_in_GPa": 148, "shear_modulus_in_GPa": 46, "Young's_modulus_in_GPa": 126}, "notes_on_the_results": {"notes": ["Elastic constants in GPa (atoms relaxed under strains of about 1%, x along a and y in the plane of a and b): C₁₁ = 237, C₁₂ = 85.4, C₁₃ = 75.7, C₃₃ = 415, C₄₄ = 14.2, C₁₄ = 2.9.", "A polycrystal, by Hill's mean: bulk modulus 148 GPa, shear modulus 46.3 GPa, Young's modulus 126 GPa, Poisson's ratio 0.36. The crystal is so anisotropic that the mean is only a rough guide, since Reuss's and Voigt's bounds put the shear modulus between 28.4 and 64.3 GPa."]}, "run_times": {"this_calculation": ["The learned potential PET-OMat, finite-difference Hessian to precondition DFT's relaxation, 4 runs (4 atoms): 8 to 9 s each on 4 vCPUs (AMD EPYC), summing to 33 s.", "VASP, optB86b-vdW relaxation in a fixed cell for the elastic constants, 4 runs (4 atoms, 1,323 k-points): from 1.9 min (2 steps) to 3.0 min (3 steps) on 16 vCPUs (AMD EPYC), summing to 9.3 min.", "Together these used 2.5 vCPU-hours."]}}